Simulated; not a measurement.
{"formula": "PbIn2PaBr8", "space_group": "P2/m", "property": "effective masses", "method": {"name": "r²SCAN+rVV10 without spin–orbit coupling or phonons, as the bare bands' conductivity masses, averaged over each edge's carriers at 300 K", "program": "The DFT code and BoltzTraP2 26.3.1"}, "notes": ["A carrier's mass is the harmonic mean over directions.", "The distance to the next band is the least at one k-point, among the states within 0.1 eV of the edge.", "A density-of-states mass is that of one band with both spins which would hold as many carriers.", "The moments are held in their order, which a real crystal may have lost at 300 K. Another order, even of nearly the same energy, can halve or double a heavy mass.", "Values are capped at 50 mₑ. A heavier mass is only rough, and the interpolation's noise can make it far too light.", "In reality an actinide's 5f bands are much changed by spin–orbit coupling and by correlation, which are left out, so the figures for any edge that is made of them are only a rough guide.", "Coordinates of k are in the reciprocal axes of the conventional cell.", "The remaining notes are on the crystal's structure and ground state.", "Few compounds of Pa have been made, so a missing competing phase is likelier than usual.", "A partly filled 5f shell has several states in r²SCAN, and a calculation can end in one that is up to 0.1 eV per atom above the lowest, with another gap and another ranking of the magnetic orders.", "r²SCAN puts the filled 5f levels of protactinium too high and the empty ones too low, so the real gap may be much wider than r²SCAN's, as it was by 1.5 to 2 eV in our tests of three dioxides.", "With spin–orbit coupling a gap in r²SCAN+rVV10 is usually too narrow, so it needn't be nearer the real one than the gap without.", "r²SCAN+rVV10 can choose the wrong magnetic order, or give one to a crystal that really has none."], "caution": "Some of these results are doubtful; see the notes after them.", "structure": {"cell": {"a": 7.396, "b": 8.835, "c": 6.948, "beta": 93.95}, "sites": [["Pb", "1a", 0, 0, 0], ["In", "2l", 0.5, 0.2454, 0.5], ["Pa", "1b", 0, 0.5, 0], ["Br", "2m", 0.2318, 0, 0.3678], ["Br", "2n", 0.1917, 0.5, 0.3525], ["Br", "4o", 0.2325, 0.2675, 0.8783]], "relaxed_in": "r²SCAN+rVV10", "starting_structure": "a calculated one from the Alexandria database"}, "values": {"electron_mass_mₑ": 11, "electron_masses_by_direction_mₑ": {"at 9° from [10−1]": 6.4, "along b": 14, "at 5° from [101]": 30}, "electron_density_of_states_mass_mₑ": 6.0, "effective_density_of_conduction_states_at_300_K_per_cm3": 3.7e+20, "conduction_bottom_at": "zone-boundary point k = (0.5, 0, −0.5)", "distance_to_the_next_conduction_band_of_its_spin_eV": 0.0, "distance_to_the_conduction_bottom_of_the_other_spin_eV": 0.32, "hole_mass_mₑ": "over 50", "hole_masses_by_direction_mₑ": {"along b": "over 50", "along a": "over 50", "normal to the ab plane": "over 50"}, "hole_density_of_states_mass_mₑ": 18, "effective_density_of_valence_states_at_300_K_per_cm3": 1.9e+21, "valence_top_at": "zone-boundary point k = (0, 0.5, 0.5)", "distance_to_the_next_valence_band_of_its_spin_eV": 0.73, "distance_to_the_valence_top_of_the_other_spin_eV": 0.7}, "ground_state": {"method": "r²SCAN+rVV10", "program": "dft", "energy_above_hull_meV_per_atom": 68, "magnetic_order": "ferromagnetic", "kind_of_order_is_decided_in_this_method": false}, "notes_on_the_results": {"notes": ["The valence band comes within 0.02 eV of its top at the zone-boundary point k = (0.5, 0, −0.5) too.", "Holes, whose edge lies at the zone-boundary point k = (0, 0.5, 0.5): 2400 mₑ along b, 2900 along a and 7500 normal to the ab plane, with a harmonic mean of 3300. Their band comes within 0.02 eV of that edge at the zone-boundary point k = (0.5, 0, −0.5), where the gap counts as direct. Their density-of-states mass, that of one band with both spins which would hold as many carriers as all their valleys do, is 17.8 mₑ. At the edge's own wavevector, the next band of its spin lies 0.85 eV lower. Among the states within 0.1 eV of the edge, that vertical distance falls to about 0.73 eV. The other spin's edge lies about 0.70 eV lower.", "HSE06 puts the conduction bottom at zone-boundary point k = (0.5, 0, 0), so the electrons' masses may differ from these.", "HSE06 puts the valence top at zone-boundary point k = (0.5, 0.5, 0), so the holes' masses may differ from these.", "The gap of these bands, 1.16 eV, is well under HSE06's, 2.82, so their edges may be other states than the real ones, or have other shapes.", "The remaining notes are on the crystal's structure and ground state.", "The ground state's moments on protactinium are the spins alone, without the orbital moments that spin–orbit coupling brings. The real moments on protactinium, and their order, may be quite different, or they may vanish.", "The magnetic order is undecided, since the lowest states are too close to rank with confidence."], "on_the_method": {"known_error": "We have no test on magnets or on bands as narrow as its electrons' and holes', whose masses depend strongly on the functional, and whose real carriers often hop as small polarons."}}, "run_times": {"this_property": ["r²SCAN+rVV10 single point with band energies, 4 runs (12 atoms, 112 k-points, spin-polarised): from 30 s (bands at 40 k-points) to 74 s (bands at 320 k-points) on 16 vCPUs (Intel Xeon), summing to 3.7 min.", "BoltzTraP2, band interpolation and Boltzmann transport (12 atoms, 8 bands, 243 irreducible k-points): 4 s on 4 vCPUs (AMD EPYC).", "Together these used 59 vCPU-minutes."]}}